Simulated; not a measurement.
{"formula": "Ga2SiSe", "space_group": "I-42d", "property": "point defect", "of": {"defect": "Se on Si's site"}, "method": {"name": "DD-RSH-CAM supercell at one k-point, with the atoms held where r²SCAN left them after a search in PBEsol, and corrected for its size", "program": "VASP 6.6.1, with our DFT code for the band gap and the permittivities, and pydefect 0.10.1 for the correction"}, "notes": ["Charges from +2 to 0 were calculated, in a supercell of 48 atoms whose images lie 10.7 Å apart. There, at one mean-value k-point, away from Γ, VASP relaxed nine defect structures with PBEsol, and then, with r²SCAN, the best at each charge that the defect held. A relaxation stops, often at its first step in the second functional, once it is predicted to gain under 4 meV more in the first or 8 meV in the second, and that gain is counted. One that runs out of steps may have up to 50 meV left. The size correction (after Kumagai and Oba) uses a static permittivity of 14.1 to 14.6 by axis.", "Only the nearest neighbours are listed, so longer bonds may be left out.", "The remaining notes are on the crystal's structure and ground state.", "The gap in r²SCAN is typically 20 to 30% too narrow, by our tests."], "caution": "Some of these results are doubtful; see the notes after them.", "structure": {"cell": {"a": 5.679, "c": 11.481}, "sites": [["Ga", "8d", 0.2233, 0.25, 0.125], ["Si", "4a", 0, 0, 0], ["Se", "4b", 0, 0, 0.5]], "relaxed_in": "r²SCAN", "starting_structure": "a calculated one from the Alexandria database"}, "values": {"host_band_gap_eV": 1.83, "stable_charges": [2, 0], "further_charges_may_be_stable": true, "transition_levels": [{"charges": "+2/0", "above_valence_band_eV": 1.56, "below_conduction_band_eV": 0.27}]}, "ground_state": {"method": "r²SCAN", "program": "our DFT code", "energy_above_hull_meV_per_atom": 37, "magnetic_order": "none"}, "notes_on_the_results": {"notes": ["VASP then ran DD-RSH-CAM on two of the defect's structures and on the perfect cell, with the atoms held. Those are the states that were stable in r²SCAN or might become so, and the hybrid hasn't tested any other charge. The valence-band top is the perfect cell's highest level, moved by r²SCAN's step from its k-point to the true top, and the gap of 1.8 eV is DD-RSH-CAM's by our DFT code. DD-RSH-CAM's share of exact exchange falls from 100% at short range to 9% at long range, which is the inverse of the crystal's electronic permittivity, and is half way between at 0.4 Å.", "As the Fermi level rises through the gap, the defect's charge goes from +2 to 0. (+2/0) lies 1.56 eV above the valence-band top and 0.27 eV below the conduction-band bottom. It takes more than one electron at once (negative U), and there the charge +1 lies 0.20 eV higher by a hydrogen-like estimate. No negative state was found to be stable in the gap.", "Counting from the valence-band top, the study from r²SCAN's energies, in HSE06's gap of 1.8 eV, has (+2/0) at 1.46 eV. That puts (+2/0) 0.30 eV below HSE06's conduction-band bottom.", "At a charge of +2, it has 4 Ga at 2.57 Å, where Si had 4 Ga at 2.38 Å. At a charge of 0, it has 4 Ga at 2.44 to 2.86 Å, where Si had 4 Ga at 2.38 Å, and lies 0.6 Å off the site.", "No run was made at a negative charge, since the search stops where PBEsol shows no level of the defect's own for more electrons, so such a state isn't ruled out."], "on_the_method": {"known_error": "This sort of defect wasn't checked systematically, but donors' levels deeper than 0.1 eV were 0.4 eV from measured ones on average, and anion vacancies' 0.2 eV."}}, "run_times": {"this_property": ["Our DFT code, r²SCAN DFPT permittivity and Born charges with their ground state (8 atoms, 147 k-points, further k-points of its own for the field's response): 35 s on 16 vCPUs (AMD EPYC).", "Our DFT code, RPA@r²SCAN dielectric matrix at one q-point with its ground state (8 atoms, 4 k-points, 772 empty bands, 150 eV screening cutoff): 13 s on 16 vCPUs (AMD EPYC).", "Our DFT code, DD-RSH-CAM single point (8 atoms, 75 k-points): 35 s on 16 vCPUs (AMD EPYC).", "Our DFT code, DD-RSH-CAM's screened stand-in single point with band energies (8 atoms, 75 k-points, bands at 2 k-points): 48 s on 16 vCPUs (AMD EPYC).", "Our DFT code, r²SCAN single point (8 atoms, 75 k-points): 6 s on 4 vCPUs (AMD EPYC).", "Our DFT code, HSE06 single point with band energies (8 atoms, 75 k-points, bands at 2 k-points): 37 s on 16 vCPUs (AMD EPYC).", "Our DFT code, r²SCAN single point with band energies (8 atoms, 5×5×5 k-mesh, bands at 4 k-points): 9 s on 4 vCPUs (AMD EPYC).", "Our DFT code, r²SCAN DFPT Γ-point phonons, permittivity and Born charges with their ground state (8 atoms, 147 k-points, further k-points of its own for the field's response): 42 s on 16 vCPUs (AMD EPYC).", "pydefect, finite-size charge corrections, 7 runs: 2 to 3 s each on 4 vCPUs, summing to 15 s.", "Its runs, timed or not, include those on the perfect crystal, and the semilocal search for the defect's structures."]}}